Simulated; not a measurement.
{"formula": "Tl4SBrF", "space_group": "P2_1/m", "property": "electric field gradients and quadrupole couplings", "method": {"name": "r²SCAN+rVV10", "program": "dft", "known_error": "In our tests on 74 crystals, 83 quadrupole couplings of various elements lay typically 10% from the measured ones, and within 25% four times in five, though small ones can be far off."}, "notes": ["The gradients are for atoms at rest. Vzz is the tensor's principal value of largest size. A coupling is the size of eQVzz/h, for the isotope's tabulated quadrupole moment Q (Stone, IAEA, INDC(NDS)-0833, 2021). A site's number counts its element's sites in the structure's order.", "Spin–orbit coupling is left out, which can move the gradients at and beside Tl. In our tests it moved some heavy elements' by next to nothing, and Bi's in Bi₂Se₃ by over half.", "We haven't compared a gradient at Tl1, Tl2 and Tl3 with measurement, so the known error doesn't cover it.", "The remaining notes are on the crystal's structure and ground state.", "Without spin–orbit coupling, the gap in r²SCAN+rVV10 of a halide of Tl or Pb is typically about 10% too narrow.", "With spin–orbit coupling a gap in r²SCAN+rVV10 is usually too narrow, so it needn't be nearer the real one than the gap without."], "caution": "Some of these results are doubtful; see the notes after them.", "values": {"sites": {"Tl1": {"Vzz_1e21_V_per_m2": -30.0, "asymmetry": 0.6}, "Tl2": {"Vzz_1e21_V_per_m2": -11.1, "asymmetry": 0.6}, "Tl3": {"Vzz_1e21_V_per_m2": 11.5, "asymmetry": 0.78}, "S": {"Vzz_1e21_V_per_m2": 1.31, "asymmetry": 0.92, "isotope": "33S", "quadrupole_coupling_size_MHz": 2.19, "highest_NQR_line_MHz": 1.24}, "Br": {"Vzz_1e21_V_per_m2": -3.57, "asymmetry": 0.0, "Vzz_axis": "at 87° to its shortest bond (to Tl)", "isotope": "79Br", "quadrupole_coupling_size_MHz": 26.7, "highest_NQR_line_MHz": 13.3}, "F": {"Vzz_1e21_V_per_m2": 1.57, "asymmetry": 0.65}}}, "structure": {"cell": {"a": 6.41, "b": 6.712, "c": 9.971, "beta": 114}, "sites": [["Tl", "2e", 0.0662, 0.25, 0.4297], ["Tl", "2e", 0.1718, 0.25, 0.897], ["Tl", "4f", 0.3859, 0.006, 0.2685], ["S", "2e", 0.7036, 0.25, 0.5162], ["Br", "2e", 0.7058, 0.25, 0.0802], ["F", "2e", 0.3123, 0.25, 0.7031]], "relaxed_in": "r²SCAN+rVV10", "starting_structure": "a calculated one from the Alexandria database"}, "ground_state": {"method": "r²SCAN+rVV10", "program": "dft", "energy_above_hull_meV_per_atom": 50, "magnetic_order": "none"}, "notes_on_the_results": {"notes": ["By Löwdin's projections, Br's p orbital along the axis of Vzz holds 1.81 electrons, and the two across it 1.78 each on average. These counts move charge from anions to cations, so they compare only between sites with like neighbours, and to about 0.03 electron. In our tests an imbalance of under 0.2 electron followed the gradient poorly.", "Where the asymmetry is near 1, Vzz's sign and axis say little.", "The remaining notes are on the crystal's structure and ground state.", "The crystal's relaxation moved far from the starting structure."]}, "run_times": {"this_property": ["r²SCAN+rVV10 single point with electric field gradients (14 atoms, 90 k-points): 18 s on 16 vCPUs (Intel Xeon).", "r²SCAN+rVV10 single point (14 atoms, 90 k-points): 24 s on 16 vCPUs (Intel Xeon).", "Together these used 11 vCPU-minutes."]}}